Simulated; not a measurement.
{"formula": "K2Na(NH2)3", "space_group": "P4_2/m", "property": "Seebeck coefficient against doping and temperature", "of": {"carriers": "holes"}, "method": {"name": "Boltzmann equation at a constant relaxation time, on HSE06's bands with spin–orbit coupling, as our own script fitted them to its levels and r²SCAN's", "program": "The DFT code and BoltzTraP2 26.3.1", "known_error": "In our only tests with gaps over 1 eV in r²SCAN, on three oxides and TiCoSb, whose gaps reach 2.2 eV, it fell short of all 14 measured coefficients, typically by a third. Our checks add no k-points between the lines that a note describes, so a value can occasionally be off by several times what they show, above all where many bands cross near an edge, as in a supercell."}, "notes": ["Each mass is that of one parabolic band with as many holes and the same conductivity or Seebeck coefficient.", "The values without an axis are for grains of all orientations side by side.", "While one sign of carrier conducts, the coefficient depends on how the relaxation time changes with energy, and not on its length. The second set of values has scattering in proportion to the density of states, which in doped crystals missed measurements by more, nearly always falling short, and sometimes had the wrong sign.", "Doping only moves the Fermi level in the static crystal's bands, which is crude at 10²¹ per cm³. Phonon drag and polarons are left out, and whether the crystal can be so doped or so heated isn't calculated.", "The remaining notes are on the crystal's structure and ground state.", "The gap in r²SCAN is typically 20 to 30% too narrow, by our tests."], "caution": "Some of these results are doubtful; see the notes after them.", "structure": {"cell": {"a": 6.995, "c": 12.298}, "sites": [["K", "2a", 0, 0, 0], ["K", "2f", 0.5, 0.5, 0.25], ["K", "4i", 0, 0.5, 0.152], ["Na", "4j", 0.3647, 0.3287, 0], ["N", "4j", 0.2749, 0.6599, 0], ["N", "8k", 0.1894, 0.7324, 0.3356], ["H", "8k", 0.0611, 0.668, 0.3521], ["H", "8k", 0.1512, 0.8344, 0.2802], ["H", "8k", 0.2501, 0.2927, 0.4351]], "relaxed_in": "r²SCAN", "starting_structure": "a measured one from the Crystallography Open Database"}, "values": {"net_doping_per_cm3": [1e+18, 1e+19, 1e+20, 1e+21], "seebeck_coefficient_microvolt_per_K": {"300 K": [733, 535, 336, 139], "600 K": [801, 603, 405, 209], "900 K": [839, 641, 443, 245]}, "seebeck_coefficient_with_scattering_by_density_of_states_microvolt_per_K": {"300 K": [716, 518, 319, 122], "600 K": [783, 584, 386, 190], "900 K": [832, 634, 436, 241]}, "seebeck_coefficient_by_axis_microvolt_per_K": {"a": {"300 K": [758, 560, 362, 171], "600 K": [839, 641, 442, 248], "900 K": [874, 676, 477, 280]}, "c": {"300 K": [724, 525, 326, 125], "600 K": [780, 581, 383, 184], "900 K": [812, 614, 416, 216]}}, "conductivity_over_relaxation_time_1e18_per_ohm_m_s": {"300 K": [0.002, 0.02, 0.19, 1.6], "600 K": [0.0012, 0.012, 0.12, 1.0], "900 K": [0.00083, 0.0083, 0.083, 0.77]}, "conductivity_over_relaxation_time_by_axis_1e18_per_ohm_m_s": {"a": {"300 K": [0.00083, 0.0083, 0.082, 0.73], "600 K": [0.00064, 0.0064, 0.064, 0.61], "900 K": [0.00054, 0.0054, 0.054, 0.53]}, "c": {"300 K": [0.0042, 0.042, 0.41, 3.3], "600 K": [0.0022, 0.022, 0.22, 1.9], "900 K": [0.0014, 0.014, 0.14, 1.3]}}, "fermi_level_below_the_valence_band_top_eV": {"300 K": [-0.18, -0.12, -0.06, 0.01], "600 K": [-0.4, -0.28, -0.16, -0.04], "900 K": [-0.64, -0.47, -0.29, -0.1]}, "conductivity_mass_in_electron_masses": {"300 K": [14, 14, 15, 18], "600 K": [24, 24, 24, 27], "900 K": [34, 34, 34, 36]}, "seebeck_mass_in_electron_masses": {"300 K": [6.4, 6.4, 6.3, 5.5], "600 K": [5.4, 5.4, 5.4, 5.2], "900 K": [4.9, 4.9, 4.8, 4.7]}, "highest_power_factor_over_relaxation_time_1e10_W_per_m_K2_s": {"300 K": 3.5, "600 K": 4.5, "900 K": 4.7}, "doping_at_that_power_factor_per_cm3": {"300 K": 5e+20, "600 K": 1e+21, "900 K": 1e+21}, "seebeck_coefficient_at_that_power_factor_microvolt_per_K": {"300 K": 194, "600 K": 209, "900 K": 245}, "gap_of_these_bands_eV": 3.52}, "ground_state": {"method": "r²SCAN", "program": "dft", "energy_above_hull_meV_per_atom": 0, "magnetic_order": "none"}, "notes_on_the_results": {"notes": ["The holes are so heavy that they may hop rather than move in bands, which the calculation assumes.", "The bands are r²SCAN's, corrected by a fit to HSE06's own levels at 34 k-points. Near the edges the fit misses a point that is left out of it by about 1 meV, on average.", "The bands have a gap of 3.52 eV, against a gap of 2.61 eV in r²SCAN with spin–orbit coupling.", "The sums count the calculated bands' states within 1.2 eV of the band edges, with BoltzTraP2's limit on the Fermi function's argument (fd._FD_XMAX) set to 60. For the second set, our script finds the mean squared velocity at each energy in bins of 0.005 meV, on up to eight randomly shifted k-meshes.", "BoltzTraP2 interpolated the bands from 288 k-points that symmetry leaves distinct, and misses further points near the edges by about 1 meV. The crystal's lattice planes lie up to 12.3 Å apart, so each k-point near a band edge was put on a line of 16 across the zone, at right angles to those planes. As a check, the sums were repeated with lines of half as many, and with a Fourier series that is smoother from one line to the next, each time with other random shifts. That changes the given tables of Seebeck coefficients and conductivities by 4% or less, with a coefficient's size taken as at least 86 μV/K and at most 500.", "The highest power factor is sought among the dopings of 10¹⁷ to 10²¹ per cm³ that give the coefficient the carriers' own sign, and leave the Fermi level within 0.5 eV of the gap. At 600 and 900 K it is still rising at one of those limits."]}, "run_times": {"this_property": ["r²SCAN+SOC single point with band energies, 4 runs (48 atoms, 16 k-points): from 20 s (bands at 16 k-points) to 1.7 min (bands at 61 k-points) on 16 vCPUs, summing to 3.2 min.", "Gaussian-process model of a hybrid's correction to the bands, 3 runs: 1 to 2 s each on 4 vCPUs (AMD EPYC), summing to 4 s.", "HSE06+SOC single point with band energies, 4 runs (48 atoms, 8 k-points, light settings): from 2.1 min (bands at 6 k-points) to 3.1 min (bands at 9 k-points) on 32 vCPUs (Intel Xeon), summing to 9.6 min.", "r²SCAN+SOC single point with band energies, 3 runs (48 atoms, 16 k-points): from 3.0 min to 3.6 min (both of those: bands at 76 k-points) on 16 vCPUs (Intel Xeon), summing to 10 min.", "BoltzTraP2, band interpolation and Boltzmann transport, 3 runs (48 atoms, 14 bands): from 11 s (154 irreducible k-points) to 16 s (288 irreducible k-points) on 4 vCPUs (AMD EPYC), summing to 41 s.", "Together these used 8.7 vCPU-hours."]}}